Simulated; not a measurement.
{"formula": "Cs3Ca2F7", "space_group": "I4/mmm", "property": "band gap under pressure", "method": {"name": "r²SCAN, from cells of slightly less and more volume with the shape and atoms relaxed, at 0 K", "program": "dft", "known_error": "In our tests of r²SCAN on nine mostly stiff crystals without moments, the gap's dE/d ln V was on average 1.0 eV from the measured one and its dE/dP 7 meV per GPa, though a soft crystal's error per GPa can be many times that."}, "notes": ["The remaining notes are on the crystal's structure and ground state.", "The gap of a halide in r²SCAN is typically 25 to 35% too narrow, by our tests."], "values": {"gap_slope_with_pressure_meV_per_GPa": 129, "gap_slope_with_log_volume_eV": -5.54, "least_direct_gap_slope_with_log_volume_eV": -5.79, "hydrostatic_bulk_modulus_GPa": 43.0}, "structure": {"cell": {"a": 4.504, "c": 23.889}, "sites": [["Cs", "2a", 0, 0, 0], ["Cs", "4e", 0, 0, 0.1871], ["Ca", "4e", 0, 0, 0.4049], ["F", "2b", 0, 0, 0.5], ["F", "4e", 0, 0, 0.3112], ["F", "8g", 0, 0.5, 0.0948]], "relaxed_in": "r²SCAN", "starting_structure": "a calculated one, made by putting other elements into a structure from the Materials Project or the Crystallography Open Database and relaxing it with the learned potential PET-OMat"}, "ground_state": {"method": "r²SCAN", "program": "dft", "energy_above_hull_meV_per_atom": 0, "band_gap_eV": 7.2, "magnetic_order": "none"}, "notes_on_the_results": {"notes": ["With 2% less and more volume (steps of 0.02 in ln V), and the shape and atoms relaxed, the pressure changes by +0.91 and −0.81 GPa, which is a bulk modulus of 43.0 GPa. Each 1% of volume changes a by 0.30% and c by 0.39%.", "The r²SCAN gap changes by +111 meV when squeezed and by −111 meV when stretched, so dE/d ln V is −5.54 eV and dE/dP is 128.9 meV per GPa.", "The least direct gap changes by +116 meV when squeezed and by −115 meV when stretched, so its dE/d ln V is −5.79 eV and its dE/dP is 134.9 meV per GPa."]}, "run_times": {"this_property": ["r²SCAN relaxation in a fixed cell, 5 runs (12 atoms, 144 k-points): from 6 s to 12 s (both of those: 4 steps) on 16 vCPUs, summing to 40 s.", "r²SCAN single point with band energies, 3 runs (12 atoms, 49 k-points, bands at 26 k-points): 10 to 17 s each on 4 vCPUs (Intel Xeon), summing to 38 s.", "Together these used 13 vCPU-minutes."]}}